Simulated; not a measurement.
{"formula": "Fe", "space_group": "Im-3m", "property": "sound speeds, the Debye temperature, and rough estimates of the thermal conductivity", "method": {"name": "Christoffel's equation for sound, starting from the crystal as relaxed in r²SCAN+D3", "program": "dft", "run_in": "r²SCAN+D3", "by_quantity": ["Debye temperature, longitudinal speed of sound, transverse speed of sound: r²SCAN+D3, from the elastic constants"], "in_general": "The elastic constants, from strained cells in the ground state's own method, give the speeds and the Debye temperature. Cahill's model gives the conductivity of a glass, and Slack's formula a rough one for the crystal, with no scattering calculated and the anharmonicity guessed from Poisson's ratio. In our test on 51 measured crystals, with r²SCAN's elastic constants, Slack's was typically off by a factor of 2.6, either way. The ground state's own program gives the stresses. Our own scripts fit the elastic constants to them, and apply the published formulas."}, "structure": {"cell": {"a": 2.855}, "sites": [["Fe", "2a", 0, 0, 0]], "relaxed_in": "r²SCAN+D3", "starting_structure": "a measured one from the Crystallography Open Database"}, "values": {"longitudinal_sound_speed_of_a_polycrystal_in_km/s": 5.86, "shear_sound_speed_of_a_polycrystal_in_km/s": 2.94, "Debye_mean_of_the_sound_speeds_in_km/s": 3.24, "highest_sound_speed_in_any_direction_in_km/s": 6.32, "lowest_sound_speed_in_any_direction_in_km/s": 2.18, "acoustic_impedance_of_a_polycrystal_in_MRayl": 46.7, "Debye_temperature_from_the_elastic_constants_in_K": 426, "least_lattice_thermal_conductivity_at_300_K_by_Cahill's_model_in_W/(m_K)": 1.09, "lattice_thermal_conductivity_at_300_K_by_Slack's_formula_in_W/(m_K)": null}, "notes_on_the_results": {"notes": ["Sound, from the elastic constants by the DFT code's r²SCAN+D3: in a polycrystal 5.86 km/s lengthwise and 2.94 in shear, from a bulk modulus of 182 GPa, a shear modulus of 68.7 GPa and a density of 7.97 g/cm³. Its acoustic impedance is 46.7 MRayl.", "The three waves' speeds in km/s are 5.40, 3.58 and 3.58 along a. Over all directions they range from 2.18 to 6.32.", "Debye temperature: 426 K, from a mean speed of 3.24 km/s, which is over the single crystal's directions and weights the slowest waves most.", "Cahill's model gives 1.09 W/(m K) at 300 K for the conductivity that its lattice would have as a glass, which is roughly the least that it could have.", "In r²SCAN+D3 it is a metal, whose electrons carry and scatter heat, so Slack's estimate is left out."]}, "run_times": {"this_calculation": ["r²SCAN+D3 relaxation in a fixed cell for the elastic constants, 2 runs (1 atom, 33×33×33 k-mesh, spin-polarised, 1 step): 17 to 99 s each on 16 vCPUs.", "r²SCAN+D3 relaxation in a fixed cell for the elastic constants (1 atom, 33×33×33 k-mesh, spin-polarised, 1 step): 23 s on 4 vCPUs (Intel Xeon).", "Together these used 32 vCPU-minutes."]}}